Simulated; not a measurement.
{"subject": "a clean grain boundary", "material": "Ir (fcc)", "boundary": "Σ3 (111)[1-10] symmetric tilt boundary", "method": "Plane-wave PAW DFT in our DFT code, at 0 K, without vibrations or spin–orbit coupling. The cell is a periodic bicrystal of 12 atoms, with two equivalent boundaries about 13 Å apart. r²SCAN relaxed its atoms (to 0.01 eV/Å, from a shaken start in place of the program's test for saddles) and its third vector, with the other two held at r²SCAN's bulk lattice. The boundary's energy is the bicrystal's excess over the perfect crystal, on the same k-points in the plane. The work of separation is the energy to part one boundary into two faces in the same repeat, so it has no plastic work and no larger reconstruction. The faces are as the cut leaves them, and may keep part of the boundary. r²SCAN relaxed the faces on a coarser mesh, and their energy is on the bicrystal's. The values in PBEsol and RPBE are single points on r²SCAN's structures, scaled evenly to each method's own bulk volume. The bicrystal's mesh has 486 k-points, a Gaussian smearing of 0.15 eV is extrapolated to none, and the smooth cutoff's middle is 570 eV in r²SCAN, 450 eV in PBEsol and 450 eV in RPBE. The search for lower electronic states was on for these energies.", "search": "Potentials only proposed the structures. 3,887 trials, many with annealing, varied the grains' slide and the boundary's number of atoms, in repeats of up to 8 coincidence cells. Most ran on the learned potential NEP89, and the learned potential PET-MAD ranked the best. The first two searches, which were independent, ended on the same energy. No other form came close on the potential, and r²SCAN relaxed this one. The cut is the weakest that the potential found among 4 flat and wavy ones, with the two weakest compared in r²SCAN.", "lab_check": "This sort missed its lab check, of clean boundaries in metals. The median of three of our higher-energy boundaries stood for a polycrystal. The energies were measured hot, and ours are at 0 K. Works of separation are unchecked.", "our_tests": "These are of samples from all our crystals. Of 62 boundaries searched again, about three times as long and from other seeds, 4 fell by 3 to 5% in energy and no other by over 1%. In 30, grains 1.7 times as thick changed the energy by 1.3% on average (at most 6.5%), and the excess volume by 0.03 Å (10% of its mean). Relaxing 13 again, with no symmetry and the program's own tolerances and test for saddles, left 12 within 0.5%, while one grain of the other transformed. On six, VASP's r²SCAN was within 3% of our DFT code's in the work of separation, and in the energy within 4%, or 0.003 J/m² for a twin of 0.02.", "doubts": ["Some of these results are doubtful; see the notes after them."], "geometry": {"relation": "The upper grain is the lower one turned by 180° about the boundary's normal.", "disorientation_deg": 60.0, "lower_grain's_directions": {"x": "[1-10]", "y": "[11-2]"}, "r²SCAN_lattice_constants_A": [3.845, 3.845, 3.845], "in_series": ["symmetric tilt about [1-10], at 109.5° (the tilt angle, which is 0° on (001))", "symmetric tilt about [11-2], at 180.0° (the tilt angle, which is 0° on (1-10))", "twist on (111), at 60.0° (the twist angle)", "the misorientation of the (111) twin, on other planes through [1-10], at 0.0° (the plane's inclination to (111))"]}, "boundary_energy_J_m2": {"r²SCAN": 0.236, "PBEsol": 0.211, "RPBE": 0.194}, "work_of_separation_J_m2": {"r²SCAN": 4.87, "PBEsol": 5.21, "RPBE": 4.03}, "agreement": "The methods agree on the sign of the boundary's energy, and span 18% of r²SCAN's value. The methods agree on the sign of the work of separation, and span 24% of r²SCAN's value.", "r²SCAN_form": {"about": "A bond joins atoms within 3.28 Å. An atom is disturbed if its nearest shells, of twelve or more atoms, lie, as a root mean square, over a tenth of the shortest bond from their places in either grain. A hole's radius is the distance from its middle to the nearest nucleus. Counts are for one boundary.", "excess_volume_A3_per_A2": 0.0, "repeat_in_coincidence_cells": 1, "repeat's_area_A2": 6.4, "the_boundary's_plane_is": "a mirror", "disturbed_atoms_per_nm2": 15.6, "net_bonds_missing_per_nm2": 0.0, "bonds_cut_in_separation_per_nm2": 46.9, "shortest_distances_A": {"bicrystal": {"Ir–Ir": 2.71}, "bulk": {"Ir–Ir": 2.72}}, "roomiest_hole's_radius_A": {"bicrystal": 1.93, "bulk": 1.92}}, "r²SCAN_sites": {"about": "The 2 most disturbed of the boundary's unlike sites, and then the bulk's.", "columns": ["element", "height_over_the_boundary_A", "in_each_repeat", "bonds", "shortest_bond_A", "mean_bond_A", "voronoi_volume_A3", "bader_charge_e"], "rows": [["Ir", 0.0, 1, 12, 2.72, 2.72, 14.3, -0.03], ["Ir", 2.23, 2, 12, 2.71, 2.72, 14.2, 0.01], ["Ir", "bulk", null, 12, 2.72, 2.72, 14.2, 0.0]]}, "r²SCAN_structure": {"about": "The relaxed bicrystal, in Cartesian Å. One boundary lies at z = 13.32, and the other at about 0.", "cell": [[2.719, 0.0, 0.0], [1.359, 2.355, 0.0], [0.0, 0.0, 26.646]], "atoms": ["Ir 0.68 1.18 0.00", "Ir 2.04 0.39 2.23", "Ir 2.04 1.96 4.44", "Ir 0.68 1.18 6.66", "Ir 2.04 0.39 8.89", "Ir 2.04 1.96 11.09", "Ir 0.68 1.18 13.32", "Ir 2.04 1.96 15.55", "Ir 2.04 0.39 17.76", "Ir 0.68 1.18 19.98", "Ir 2.04 1.96 22.21", "Ir 2.04 0.39 24.42"]}, "notes_on_the_results": {"doubts": ["So small an energy is sensitive to the k-points. "]}, "run_times": ["search for the boundary's low forms, on the learned potential NEP89 (in LAMMPS) and the learned potential PET-MAD, 2 runs: 480 to 485 s each on 16 vCPUs (AMD EPYC).", "r²SCAN relaxation of the bulk, in our DFT code (1 atoms): 14 s on 16 vCPUs (AMD EPYC).", "r²SCAN relaxation of one form of the boundary, with single points of it and of the perfect crystal, in our DFT code (12 atoms): 33 s on 8 vCPUs (AMD EPYC).", "search for the boundary's lowest vacancy and self-interstitial, on the search's potentials (144 atoms): 179 s on 16 vCPUs (AMD EPYC).", "r²SCAN relaxation of the boundary's supercell, in our DFT code, 2 runs (144 atoms): 46 to 221 s each on 16 vCPUs (AMD EPYC).", "search for the weakest cut, on the learned potential PET-MAD (12 atoms): 18 s on 16 vCPUs (AMD EPYC).", "r²SCAN relaxation and single point of the cleaved cell, in our DFT code, 2 runs (12 atoms): 131 to 161 s each on 8 vCPUs (AMD EPYC).", "r²SCAN single points of the bicrystal and the perfect crystal, in our DFT code (12 atoms): 79 s on 8 vCPUs (AMD EPYC).", "PBEsol relaxation of the bulk, in our DFT code (1 atoms): 16 s on 16 vCPUs (AMD EPYC).", "PBEsol single points of the bicrystal and the perfect crystal, in our DFT code (12 atoms): 25 s on 8 vCPUs (AMD EPYC).", "PBEsol single point of the cleaved cell, in our DFT code (12 atoms): 32 s on 8 vCPUs (AMD EPYC).", "RPBE relaxation of the bulk, in our DFT code (1 atoms): 12 s on 16 vCPUs (AMD EPYC).", "RPBE single points of the bicrystal and the perfect crystal, in our DFT code (12 atoms): 27 s on 8 vCPUs (AMD EPYC).", "RPBE single point of the cleaved cell, in our DFT code (12 atoms): 33 s on 8 vCPUs (AMD EPYC)."]}